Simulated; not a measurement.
{"formula": "Cu2GeS3", "space_group": "Cc", "property": "Bader charges", "method": {"name": "r²SCAN, with Bader's analysis of the density", "program": "our DFT code", "known_error": "In our tests on over 100 crystals, our DFT code's and VASP's mean charges of an element differed by 0.01 e in the median, and by about 0.3 e at most, in perchlorates, where our DFT code's match a calculation with all the electrons."}, "notes": ["A Bader charge is not an oxidation state: in a salt it's usually smaller, and in an alloy it also counts how the atoms share the space.", "Our own script averages the atoms' charges, and gives any maximum of the density on a bond between two like atoms of a non-metal or metalloid to those atoms.", "The remaining notes are on the crystal's structure and ground state.", "r²SCAN puts Cu's and Ag's filled d levels too high, so such a compound's gap is typically 0.6 to 1.1 eV too narrow, and can close."], "structure": {"cell": {"a": 6.423, "b": 11.212, "c": 6.443, "beta": 109.04}, "sites": [["Cu", "4a", 0, 0.0847, 0], ["Cu", "4a", 0.0039, 0.2523, 0.4994], ["Ge", "4a", 0.0199, 0.4125, 0.0187], ["S", "4a", 0.3793, 0.0823, 0.1329], ["S", "4a", 0.3806, 0.2471, 0.626], ["S", "4a", 0.3839, 0.4155, 0.1242]], "relaxed_in": "r²SCAN", "starting_structure": "a calculated one from the Materials Project"}, "values": {"mean_charges_e": {"Cu": 0.55, "Ge": 1.3, "S": -0.8}, "mean_basin_volumes_Å3": {"Cu": 13.5, "Ge": 13.7, "S": 23.0}}, "ground_state": {"method": "r²SCAN", "program": "our DFT code", "energy_above_hull_meV_per_atom": 9, "magnetic_order": "none"}, "run_times": {"this_property": ["Our DFT code, r²SCAN single point with Bader charges (12 atoms, 192 k-points): 43 s on 4 vCPUs (AMD EPYC)."]}}